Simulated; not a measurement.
{"formula": "K3Sc3HfSe8", "space_group": "R-3m", "property": "orbital make-up of the electronic states", "method": {"name": "r²SCAN+rVV10, with Löwdin's projections of the states", "program": "our DFT code", "known_error": "In our tests on 61 crystals, our DFT code and VASP agreed within 0.05 eV on a centre and 1 point on a share nine times in ten, but another choice of orbitals often changes a share by 10 to 60% of itself, and typically moves a centre by 0.1 eV, or by 0.3 for an early metal's d and 0.7 for a metal's p."}, "notes": ["Our DFT code projects the states on free atoms' orbitals, made orthogonal by Löwdin's method, and our own script averages over energy, so counts and shares are approximate.", "A shell's centre is the mean energy of the middle 80% of its filled states, over all its element's atoms, and its marks are the means around their 10% and 90% points. Its count includes its share of the bonds, so a formally empty shell has one too.", "Energies are from the valence-band top, and states are counted down to −17 eV. A shell may have gaps between its marks, so its centre is a mean and needn't be a level. Weight in a distant band can pull a mark far out, and the centre too.", "The shares of the highest filled and the lowest empty state are means over any states that are degenerate with them. Those within 0.3 eV can differ, since a flatter band nearby can outweigh that state.", "The rest of the states lies in shells that aren't named, such as most elements' outer s, or in no orbital, as between the atoms. Most metals' empty p shells aren't projected on, so their neighbours' counts and shares take in part of that weight.", "The d shell of Sc is wide enough to take in part of the neighbours' states, so its weight in the filled states can be too high.", "These states are calculated without spin–orbit coupling, which would split Hf 5d and Se 4p.", "The remaining notes are on the crystal's structure and ground state.", "The gap in r²SCAN+rVV10 is typically 20 to 30% too narrow, by our tests.", "With spin–orbit coupling a gap in r²SCAN+rVV10 is usually too narrow, so it needn't be nearer the real one than the gap without."], "values": {"filled_shells": {"K 3p": {"electrons_per_atom": 6.0, "centre_eV": -13.68, "lower_mark_eV": -13.9, "upper_mark_eV": -13.3}, "Sc 3d": {"electrons_per_atom": 1.6, "centre_eV": null, "lower_mark_eV": null, "upper_mark_eV": -1.3}, "Hf 5d": {"electrons_per_atom": 2.6, "centre_eV": null, "lower_mark_eV": null, "upper_mark_eV": -1.8}, "Se 4p": {"electrons_per_atom": 4.9, "centre_eV": -2.14, "lower_mark_eV": -3.5, "upper_mark_eV": -0.9}}, "shares_within_0.3_eV_of_the_valence_band_top_percent": {"Se 4p": 94, "Sc 3d": 3, "Hf 5d": 1, "the rest": 2}, "shares_within_0.3_eV_of_the_conduction_band_bottom_percent": {"Sc 3d": 55, "Hf 5d": 27, "Se 4p": 9, "the rest": 10}, "shares_of_the_highest_filled_state_percent": {"Se 4p": 99, "the rest": 1}, "shares_of_the_lowest_empty_state_percent": {"Sc 3d": 54, "Hf 5d": 28, "Se 4p": 8, "the rest": 10}}, "structure": {"cell": {"a": 7.808, "c": 22.969}, "sites": [["K", "9d", 0.5, 0, 0.5], ["Sc", "9e", 0.5, 0, 0], ["Hf", "3a", 0, 0, 0], ["Se", "6c", 0, 0, 0.2679], ["Se", "18h", 0.1653, 0.8347, 0.0654]], "relaxed_in": "r²SCAN+rVV10", "starting_structure": "a calculated one from the Alexandria database"}, "ground_state": {"method": "r²SCAN+rVV10", "program": "our DFT code", "energy_above_hull_meV_per_atom": 1, "magnetic_order": "none"}, "notes_on_the_results": {"notes": ["Part of Sc 3d lies far down, among the s bands, which pull its lower mark down to −8.2 eV, and can pull its centre too, which comes out at −2.37 eV, so neither is given as a value.", "Part of Hf 5d lies far down, among the s bands, which pull its lower mark down to −10.3 eV, and can pull its centre too, which comes out at −3.27 eV, so neither is given as a value.", "The highest energy at which K 3p holds most of the states is −13.56 eV, and the next band begins 0.40 eV above that."]}, "run_times": {"this_property": ["Our DFT code, r²SCAN+rVV10 single point with density of states (15 atoms, 4×4×4 k-mesh, 9×9×9 k-mesh for the density of states): 70 s on 16 vCPUs (Intel Xeon)."]}}